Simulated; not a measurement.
{"formula": "MnSi4P4", "space_group": "P1", "property": "orbital make-up of the electronic states", "method": {"name": "r²SCAN, with Löwdin's projections of the states", "program": "our DFT code", "known_error": "In our tests on 61 crystals, our DFT code and VASP agreed within 0.05 eV on a centre and 1 point on a share nine times in ten, but another choice of orbitals often changes a share by 10 to 60% of itself, and typically moves a centre by 0.1 eV, or by 0.3 for an early metal's d and 0.7 for a metal's p."}, "notes": ["Our DFT code projects the states on free atoms' orbitals, made orthogonal by Löwdin's method, and our own script averages over energy, so counts and shares are approximate.", "A shell's centre is the mean energy of the middle 80% of its filled states, over all its element's atoms, and its marks are the means around their 10% and 90% points. Its count includes its share of the bonds, so a formally empty shell has one too.", "Energies are from the Fermi level, and states are counted down to −12 eV, or −17 for Si 3p and P 3p. A shell may have gaps between its marks, so its centre is a mean and needn't be a level. Weight in a distant band can pull a mark far out, and the centre too.", "Densities of states are of both spins, and are converged to about 5%, except beside narrow peaks and in dips. Those at the Fermi level are averaged over about 0.1 eV, so beside a steep edge they take in its tail.", "The rest of the states lies in shells that aren't named, such as most elements' outer s, or in no orbital, as between the atoms. Most metals' empty p shells aren't projected on, so their neighbours' counts and shares take in part of that weight.", "The remaining notes are on the crystal's structure and ground state.", "r²SCAN can give a metal moments that are too large, or that the real one lacks, and can choose the wrong order."], "structure": {"cell": {"a": 4.923, "b": 5.604, "c": 6.11, "alpha": 85.63, "beta": 68.17, "gamma": 70.49}, "sites": [["Mn", "1a", 0, 0, 0], ["Si", "1a", 0.2377, 0.3352, 0.4303], ["Si", "1a", 0.3497, 0.593, 0.8815], ["Si", "1a", 0.6796, 0.7691, 0.2158], ["Si", "1a", 0.8438, 0.966, 0.6919], ["P", "1a", 0.1593, 0.0081, 0.3102], ["P", "1a", 0.3332, 0.2175, 0.7633], ["P", "1a", 0.6282, 0.3987, 0.1169], ["P", "1a", 0.7643, 0.6363, 0.561]], "relaxed_in": "r²SCAN", "starting_structure": "a calculated one from the Alexandria database"}, "values": {"filled_shells": {"Mn 3d": {"electrons_per_atom": 6.0, "centre_eV": -1.99, "lower_mark_eV": -4.2, "upper_mark_eV": -0.4}, "Si 3p": {"electrons_per_atom": 2.6, "centre_eV": null, "lower_mark_eV": null, "upper_mark_eV": -1.7}, "P 3p": {"electrons_per_atom": 3.6, "centre_eV": -4.57, "lower_mark_eV": -8.7, "upper_mark_eV": -1.9}}, "states_at_the_fermi_level_per_eV_per_atom": 0.18, "mean_states_per_eV_per_atom_in_ranges_from_the_fermi_level": {"−1.5 to 0 eV": 0.3, "−0.3 to 0 eV": 0.28, "0 to 0.3 eV": 0.16, "0 to 1.5 eV": 0.2}, "shares_at_the_fermi_level_percent": {"Mn 3d": 64, "Si 3p": 15, "P 3p": 11, "the rest": 10}, "states_at_the_fermi_level_per_eV_per_atom_of_its_element": {"Mn 3d": 1.06, "Si 3p": 0.06, "P 3p": 0.046}}, "ground_state": {"method": "r²SCAN", "program": "our DFT code", "energy_above_hull_meV_per_atom": 33, "magnetic_order": "ferromagnetic"}, "notes_on_the_results": {"notes": ["Part of Si 3p lies far down, among the s bands, which pull its lower mark down to −12.0 eV, and can pull its centre too, which comes out at −5.01 eV, so neither is given as a value.", "Within 1.5 eV of the Fermi level the density of states, per eV and atom and averaged over about 0.1 eV, is highest (0.56) at the upper end of that range. Within 1.5 eV of the Fermi level it is lowest (0.053) at +0.75 eV."]}, "run_times": {"this_property": ["Our DFT code, r²SCAN single point with density of states (9 atoms, 392 k-points, 2,340-point k-mesh for the density of states, spin-polarised): 2.7 min on 16 vCPUs (AMD EPYC)."]}}